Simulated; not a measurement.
{"formula": "CeEuPt2Ge4", "space_group": "Amm2", "property": "relaxed structure and formation energy", "method": {"name": "r²SCAN", "program": "dft", "known_error": "On alloys and other crystals with few anions or none in our tests, it missed measured formation enthalpies by 0.05 eV per atom and volumes by 1.5% on average. Its competing phases and elements may have used any of our builds. Put on one zero, their energies agreed within 0.13 meV per atom in nine of ten, but about one magnetic run in fifty ended in another state."}, "notes": ["A learned potential took the relaxation's first steps, and DFT finished it. No distortion of lower symmetry was looked for, except any that an order of spins or orbitals brings, so the crystal may be unstable against one.", "The hull is built from a list of measured and predicted phases of these elements, in the same method. Most of those were relaxed by a learned potential and then loosely by DFT, which in a few left the potential's cell as it was.", "In our tests the cohesive energies of 22 transition metals missed by 0.4 eV per atom on average, and a compound carries its elements' errors in proportion.", "The states at the Fermi level are averaged over about 0.1 eV.", "A label such as Pt1 counts that element's sites, in the structure's order.", "Our list of phases has no other structure of this formula, so none was compared.", "r²SCAN leaves the 4f electron of trivalent Ce at the Fermi level, which can make an insulator a metal. A partly filled 4f shell has several states in r²SCAN, and a calculation can end in one that is up to 0.1 eV per atom above the lowest. r²SCAN puts Eu's filled 4f levels too high, which narrows the gap of a compound of divalent Eu or closes it, and its volume can be 5% too small.", "r²SCAN can give a metal moments that are too large, or that the real one lacks, and can choose the wrong order.", "The moment on Ce is the spin alone, without the orbital moment, which opposes the spin and is usually larger."], "caution": "Some of these results are doubtful; see the notes after them.", "structure": {"cell": {"a": 4.398, "b": 4.39, "c": 17.228}, "sites": [["Ce", "2a", 0, 0, 0], ["Eu", "2b", 0.5, 0, 0.2171], ["Pt", "2a", 0, 0, 0.7896], ["Pt", "2b", 0.5, 0, 0.4316], ["Ge", "2a", 0, 0, 0.3602], ["Ge", "2a", 0, 0, 0.6468], ["Ge", "2b", 0.5, 0, 0.5736], ["Ge", "2b", 0.5, 0, 0.859]], "relaxed_in": "r²SCAN", "before_relaxation": {"source": "a calculated one from the Open Quantum Materials Database", "space_group": "Amm2", "cell": {"a": 4.446, "b": 4.406, "c": 17.283}, "sites": [["Ce", "2a", 0, 0, 0], ["Eu", "2b", 0.5, 0, 0.2158], ["Pt", "2a", 0, 0, 0.7864], ["Pt", "2b", 0.5, 0, 0.4297], ["Ge", "2a", 0, 0, 0.3581], ["Ge", "2a", 0, 0, 0.644], ["Ge", "2b", 0.5, 0, 0.572], ["Ge", "2b", 0.5, 0, 0.857]]}}, "values": {"formation_energy_eV_per_atom": -0.899, "energy_above_hull_meV_per_atom": 2, "cohesive_energy_eV_per_atom": 5.03, "band_gap_eV": 0.0, "states_at_fermi_level_per_eV_per_atom": 0.59, "unenhanced_sommerfeld_coefficient_mJ_per_K2_per_mol_of_atoms": 1.38, "density_g_per_cm3": 9.71, "volume_Å3_per_atom": 20.79, "magnetic_order": "antiferromagnetic", "kind_of_order_is_decided_in_this_method": false, "net_moment_μB_per_formula_unit": 0.0, "dimensions_of_bonding": 3, "is_polar": true, "nearest_neighbours_Å": {"Pt–Ge": 2.45, "Ce–Ge": 3.26, "Eu–Ge": 3.29}, "neighbours": {"Ce": "10 Ge at 3.26 to 3.36 Å and 4 Pt at 3.32 Å", "Eu": "10 Ge at 3.29 to 3.33 Å and 4 Pt at 3.35 Å", "Pt1": "5 Ge (1 at 2.46, 2 at 2.50 and 2 at 2.51 Å) and 4 Eu at 3.35 Å", "Pt2": "5 Ge (1 at 2.45, 2 at 2.52 and 2 at 2.53 Å) and 4 Ce at 3.32 Å", "Ge1 and Ge4": "4 Pt at 2.50 to 2.53 Å, 4 Ge at 3.11 Å, 2 Ce at 3.26 to 3.28 Å and 2 Eu at 3.29 to 3.30 Å", "Ge2": "1 Pt at 2.46 Å, 2 Ge at 2.53 Å, 4 Eu at 3.33 Å and 2 Ce at 3.35 Å", "Ge3": "1 Pt at 2.45 Å, 2 Ge at 2.53 Å, 2 Eu at 3.31 Å and 4 Ce at 3.36 Å"}, "shortest_distances_of_other_pairs_Å": {"Pt–Pt": 3.95}, "lowest_mixture_of_other_formulas": [{"formula": "CePtGe2", "space_group": "Immm", "share_of_atoms": 0.5, "formation_energy_eV_per_atom": -0.952, "structure_is_from": "the Materials Project"}, {"formula": "EuPtGe2", "space_group": "Cmcm", "share_of_atoms": 0.5, "formation_energy_eV_per_atom": -0.849, "structure_is_by_analogy": true}], "energy_above_that_mixture_meV_per_atom": 2}, "notes_on_the_results": {"notes": ["The formation energy is relative to fcc Ce, distorted bcc Eu (antiferromagnetic in r²SCAN), fcc Pt and diamond Ge.", "The magnetic order is undecided, since the lowest states are too close to rank with confidence.", "Its bands and formation energy have no values with spin–orbit coupling, since the run with it ended with other moments than the run without, which may or may not be the coupling's doing. Those runs have no gap, with the coupling or without it."]}, "run_times": {"relaxation_and_ground_state": ["The learned potential PET-OMat, first guess at the structure, which DFT may not use (8 atoms): 9 s on 4 vCPUs (AMD EPYC).", "r²SCAN single point, 5 runs (8 atoms, spin-polarised): from 2.2 min (72 k-points) to 12 min (240 k-points, light settings) on 4 vCPUs (Intel Xeon), summing to 32 min.", "r²SCAN single point, 9 runs (spin-polarised): from 2.6 min (16 atoms, 120 k-points, light settings) to 40 min (16 atoms, 294 k-points) on 16 vCPUs (Intel Xeon), summing to 86 min.", "r²SCAN single point (16 atoms, 294 k-points, spin-polarised): 32 min on 32 vCPUs (Intel Xeon).", "r²SCAN relaxation, 2 runs (spin-polarised, 5 steps): 5.2 min (8 atoms, 280 k-points) and 6.7 min (16 atoms, 140 k-points) on 16 vCPUs (Intel Xeon).", "r²SCAN relaxation, 2 runs (16 atoms, spin-polarised): 17 min (140 k-points, 5 steps) and 94 min (294 k-points, 10 steps) on 32 vCPUs (Intel Xeon).", "r²SCAN single point (16 atoms, 144 k-points, spin-polarised, light settings): 65 s on 16 vCPUs (AMD EPYC).", "r²SCAN relaxation, with its SCF unconverged (16 atoms, 294 k-points, spin-polarised, 5 steps): 28 min on 16 vCPUs (Intel Xeon).", "r²SCAN single point with band energies, with its SCF unconverged (16 atoms, 294 k-points, bands at 211 k-points, spin-polarised): 9.1 min on 16 vCPUs (Intel Xeon).", "r²SCAN single point with band energies, 2 runs (16 atoms, 294 k-points, bands at 211 k-points, spin-polarised): 7.3 to 20 min each on 16 vCPUs (Intel Xeon).", "r²SCAN single point with density of states (16 atoms, 72 k-points, 576-point k-mesh for the density of states, spin-polarised): 17 min on 16 vCPUs (Intel Xeon).", "r²SCAN+SOC single point with density of states (16 atoms, 72 k-points, 576-point k-mesh for the density of states): 33 min on 16 vCPUs (Intel Xeon).", "Together these used 135 vCPU-hours."]}}